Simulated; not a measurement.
{"title": "Selective deposition: RuO₄ [ruthenium tetroxide] on a layer of the inhibitor hexyne [3-hexyne] on bare Ru(0001)", "layer": {"each_molecule_binds_by": "hexyne → C₆H₉* + ½ H₂", "molecules_in_the_full_cell": 5, "molecules_per_nm2": 3.2, "note": "The layer is taken as given here, whether or not it would form and last at a process's temperature."}, "notation": "A star marks what is bound to the surface, and an inhibitor's group is written as its formula in square brackets.", "series": [{"series": "Selective deposition: RuO₄ [ruthenium tetroxide] on a layer of hexyne [3-hexyne] on each surface", "what_changes": "the surface"}, {"series": "Selective deposition: each precursor on a layer of hexyne [3-hexyne] on bare Ru(0001)", "what_changes": "the precursor"}, {"series": "Selective deposition: RuO₄ [ruthenium tetroxide] on a layer of each inhibitor on bare Ru(0001)", "what_changes": "the inhibitor"}], "method": {"slab": "The slab was cut from the bulk crystal, with 4 atomic layers. The lowest 2 are held at the bulk's places. Its pattern was then repeated in a wider cell. Learned potentials proposed the layer's packing. For this record DFT relaxed all but the 50 held atoms of the slab's 175 (Ru₁₀₀C₃₀H₄₅), in a periodic cell of 13.49 by 13.49 Å at 120° (1.57 nm²) that is 27.5 Å high. Those atoms and that height are the full layer's.", "dft": "Plane-wave PAW DFT, with a cutoff of 540 eV (around which the plane waves fade out), a 2×2 mesh of k-points shifted from Γ by 0.5 and 0.5 of a step, Gaussian smearing of 0.2 eV and a dipole correction. Each gas is one molecule in a box, at the same cutoff. Structures were converged on r²SCAN+rVV10's own forces, to 0.05 eV/Å, or at worst 0.1, unless a doubt says otherwise, by our optimiser, in which a learned potential only chooses the next point. Each energy is then a single point with a search for lower electronic states, magnetic ones included. The values in optB88-vdW and rev-vdW-DF2 are such single points on r²SCAN+rVV10's structures, and not those methods' own minima or saddles.", "search": "The structures were proposed by the potential PET-MAD (PET-MAD-S 1.6, learned from r²SCAN without spin), with D3(BJ) added. For binding, the whole precursor was dropped on the layer from up to 32 starts, and the lowest were briefly annealed with the layer. A reaction's own start counts as bound too, unless the potential's way in to it has a hump that would hinder it. A lower start behind such a hump is noted, or listed as a reaction if it binds by over 1.8 eV. Each search's energies count from the lowest, in DFT, of a few forms of the layer alone, among them any lower one that it had itself made. These reactions were searched, unless a note says otherwise: the sort that is fastest on the clean face and up to two others, at the roomiest places that the layer leaves, and the likeliest of a few sorts of attack on the inhibitor. For each, the precursor was lowered into the layer from up to 32 starts, held with its bonds half made, and annealed. The lowest structures were climbed to saddles, or scanned along those bonds. Where the top was low, the precursor was also drawn back out by stages, to look for a higher point on its way in. DFT then converged the best path's top and its products, but didn't follow the path between them. A saddle has a negative curvature in DFT along the reacting bonds, and may have soft unstable motions besides. Where none was reached, the top is a structure that springs held, without the springs' energy, which can lie above or below the true saddle. Where the way in has a top too, the values are for the one whose free energy at 500 K is estimated to be higher, and each rate takes whichever is higher by its own method and temperature. A second learned potential also annealed some of the best structures, and its structure is used where DFT found that clearly lower. A lower pose or path, or another reaction altogether, may exist.", "warnings": "The optimiser's points go through the program's interface for dynamics, which can warn of a trajectory's energy whenever the search jumps to an unrelated structure. A real change of electronic state at a given structure shows against its single point, and is then listed as a doubt.", "states": "All of these are r²SCAN+rVV10's, unless a key names another method. An atom's number is its place in the cell, and a bonded neighbour is any atom within about 1.3 times the sum of the covalent radii, which at a saddle can be a mere contact. Energies count from the surface before the step, with any arriving gas far away. Atoms' moments are Hirshfeld's. The dipole is the whole cell's, and is positive where its positive end is on top. The room above a site is the mean distance to the inhibitors' nearest heavy atom from points 1.5, 3 and 4.5 Å above it, each counted up to 6 Å. Positions are those of the precursor and the atoms that hold it, with the vacuum along +z.", "rates": "Rates are by transition-state theory, from each named method's energies on r²SCAN+rVV10's structures, with a value for each temperature. The spread is the range of the methods' logarithms. rev-vdW-DF2 and optB88-vdW are close kin, so their agreement shows little. Gases are ideal, with their translation, rigid rotation, symmetry number and spin. Vibrations from the clean face are r²SCAN+rVV10's harmonic ones for the same sort of state without the inhibitor, so they leave out any entropy that crowding takes. Estimated vibrations come from a rule of ours, which turns a gas's rigid motions into soft vibrations and is fitted to calculated ones, so their prefactors are only typical ones. On 919 calculated states, most of them outside that fit, it misses the free energy's thermal part by 12% on average (about 13-fold in a rate at 280 °C), and by far more with bulky ligands, so it's shifted to match a like calculated state where there is one. Every site is taken to cover 0.2 nm², to match the calculated one, to ignore its neighbours and to trap each molecule that strikes it while it's empty. Desorption follows from that by detailed balance. “At once” marks a constant over kT/h, about 10¹³ s⁻¹, where this theory fails and no spread is given. A reaction's rate is how fast an unreacted site is converted for good, if that were its only reaction. A product can fall back until its by-product leaves, or until a further step uses it up, which is assumed to take a second. Only the time that a site spends unreacted is counted, so a rate can exceed that step's. The rate includes the wait for a molecule, so it can't exceed the collisions, and methods that all reach that limit may still differ on the barrier. Tunnelling, other conformers and a weakly bound molecule's free gliding are left out, so the spread isn't the whole error. These are single steps on an ideal face, and not rates of growth."}, "known_errors": ["This method's transition states missed our check against measurements: r²SCAN+rVV10 put 18 of 19, mostly of small molecules on silicon and metals, lower against the gas than experiments do, and was off by 0.38 eV on average (76% of their mean size, or 3.7 decades in a rate at 250 °C), and rev-vdW-DF2 by 0.30 eV (59%). A second check judged r²SCAN+rVV10's mean errors by pass marks that we fixed beforehand. Its measurements are mostly of small molecules, and its desorptions mostly of weakly bound ones, near 200 K. The 55 free-energy barriers to desorption from metals were 22% off, mostly too high, which passes, but is no better than guessing one value for all (rev-vdW-DF2 was 30% off, mostly too low, and misses). Without Au and Ag r²SCAN+rVV10's error is 32%, which would miss. The 31 on bare oxides and graphite were 18% off, which passes (rev-vdW-DF2 was 29% off, and misses). The 20 prefactors of desorption were 1.5 decades off, mostly too high, which only just passes, but is no better than guessing one value for all. The 16 free-energy barriers to a first reaction on metals were 26% off, mostly too low, which misses (rev-vdW-DF2 was 26% off, mostly too low, and misses). The 14 free-energy barriers to a layer's decomposition on metals were 51% off, mostly too high, which misses, and is no better than guessing one value for all (rev-vdW-DF2 was 50% off, and misses). The worst was four times too high, in a perfect layer that left its fragments no free site, and 3 more layers gave no value. The 10 chances that a precursor reacts at a collision were 4.2 decades off, too high in 8, which misses, and is no better than guessing one value for all (rev-vdW-DF2 was 4.0 decades off, too high in 8, and misses). About half of those references are our estimates from the dose that saturates a face, whereas the calculation is for its best site. The 12 chances that H₂ or CH₄ reacts at a collision with a metal were 1.6 decades off, too high in 12, which passes (rev-vdW-DF2 was 1.0 decades off, too high in 10, and passes). The 43 full layers' densities were 27% off, which misses. On metals the outcome was right for 42 of 43 molecules that react on heating, and 18 of 27 that leave whole, which misses. Another 5 of its slowest cases hadn't ended. No rate was checked for a precursor of Mo, Ru or Hf, on a native oxide, or for any precursor on a layer.", "The layer is one packing in a small periodic cell, on an ideal slab, and a missing molecule repeats in every cell. A real layer has a range of gaps, and boundaries and dirt, and can spread aside to make room. A co-reactant can also change it, as by hydrolysing a silane's remaining ligands. So these numbers don't say whether a real film grows. No barrier in a layer has been checked against a measurement.", "Forty cases on layers were searched again, from another seed and with twice the effort. In r²SCAN+rVV10, 76 bound states moved by 0.06 eV on average (5% of the binding), and three were lower by 0.2 to 0.9 eV. 126 reactions' tops moved by 0.15 eV (13% of their mean distance from the gas's level): 12 were lower by 0.2 to 1.3 eV, and 14 higher by 0.2 to 1.0. So the fastest rate at 250 °C moved over a hundredfold on 17 of 75 faces. Both searches share their potentials and their rules for sites, and can miss the same path.", "Outside the rates, energies are electronic ones, extrapolated to no smearing, with no zero-point, thermal or entropy terms and no spin–orbit coupling. They hold for this slab and coverage, and the slab's size wasn't varied for this case.", "These are calculated steps on ideal slabs, and no forecast of whether or where a film grows, even where the methods agree. A rule that we built on such steps called 22 of 50 published cases of selective deposition rightly (44%), where always saying “no selectivity” gets 25."], "on_the_full_layer": {"the_layer_alone": {"room_above_the_roomiest_site_Å": 2.4, "work_function_eV": 3.4, "dipole_e_Å": 1.52}, "binding": {"doubts": ["Some of these results are doubtful; see the notes after them."], "value": {"quantity": "adsorption energy of the whole precursor, which is negative where it binds", "eV": {"r²SCAN+rVV10": -1.07, "optB88-vdW": -1.08, "rev-vdW-DF2": -0.9}, "agreement": "The slab's 3 methods with dispersion agree on the sign, and span 0.18 eV, or 17% of r²SCAN+rVV10's value."}, "held_by": "the charge that it has traded with the surface, with no bond or hydrogen bond, going by distances", "shortest_distances_Å": {"its O to an inhibitor's H": 2.32}, "height_of_its_Ru_above_the_undisturbed_layer's_highest_heavy_atom_Å": 1.7, "bader_charge_of_the_bound_molecule_e": -0.58, "notes_on_the_results": {"doubts": ["The bound precursor is partly or wholly an ion, with no bond to the face or the layer. Such ions repel, so this binding holds only for about one to a cell, and doesn't show that they would fill the sites. No hybrid checked that transfer of charge, which semilocal functionals tend to overstate."]}}, "reactions": [{"sort": "scission of its Ru–O bond", "equation": "RuO₄ → RuO₃* + O*"}], "not_searched": ["No further reaction was searched, since in the learned potential the precursor reacts freely with the face itself."], "rates": {"celsius": [150, 250, 350], "gas_pressure_Pa": 10, "log10_collisions_with_a_site_per_second": [4.3, 4.3, 4.2], "the_whole_molecule": {"vibrations": "estimated", "entropy_of_adsorption_J_per_mol_K_at_250_C_and_1_bar": -141, "desorption": {"log10_prefactor_per_second_at_250_C": 15.4, "arrhenius_activation_energy_eV_at_250_C": {"r²SCAN+rVV10": 0.96, "rev-vdW-DF2": 0.79, "optB88-vdW": 0.97}, "log10_rate_constant_per_second": {"r²SCAN+rVV10": [4.0, 6.2, 7.6], "rev-vdW-DF2": [6.0, 7.8, 9.0], "optB88-vdW": [3.8, 6.1, 7.5], "spread": [2.2, 1.7, 1.5]}}, "log10_share_of_sites_taken_if_it_did_not_react": {"r²SCAN+rVV10": [-0.2, -1.9, -3.4], "rev-vdW-DF2": [-1.7, -3.5, -4.8], "optB88-vdW": [-0.1, -1.8, -3.3], "spread": [1.6, 1.7, 1.5]}}, "reactions": [{"equation": "RuO₄ → RuO₃* + O*"}]}}, "on_the_layer_with_one_molecule_missing": {"the_layer_alone": {"room_above_the_roomiest_site_Å": 2.9, "work_function_eV": 3.57, "dipole_e_Å": 1.39}, "binding": {"value": {"quantity": "adsorption energy of the whole precursor, which is negative where it binds", "eV": {"r²SCAN+rVV10": -4.02, "optB88-vdW": -3.44, "rev-vdW-DF2": -3.26}, "agreement": "The slab's 3 methods with dispersion agree on the sign, and span 0.76 eV, or 19% of r²SCAN+rVV10's value."}, "held_by": "bonding of its O to the face's Ru and bonding of its Ru to the face's Ru", "shortest_distances_Å": {"its O to the face's Ru": 2.08}, "height_of_its_Ru_above_the_undisturbed_layer's_highest_heavy_atom_Å": -1.3, "bader_charge_of_the_bound_molecule_e": -1.99}, "reactions": [{"sort": "scission of its Ru–O bond", "equation": "RuO₄ → RuO₃* + O*, where the product has changes beyond this equation (1 more O parted from the Ru)"}], "not_searched": ["No further reaction was searched, since in the learned potential the precursor reacts freely with the face itself."], "note_on_the_rates": "The bound precursor hardly leaves at these temperatures, so its metal is taken up however slowly it then reacts.", "rates": {"celsius": [150, 250, 350], "gas_pressure_Pa": 10, "log10_collisions_with_a_site_per_second": [4.3, 4.3, 4.2], "the_whole_molecule": {"vibrations": "estimated", "entropy_of_adsorption_J_per_mol_K_at_250_C_and_1_bar": -185, "desorption": {"log10_prefactor_per_second_at_250_C": 17.7, "arrhenius_activation_energy_eV_at_250_C": {"r²SCAN+rVV10": 4.01, "rev-vdW-DF2": 3.24, "optB88-vdW": 3.42}, "log10_rate_constant_per_second": {"r²SCAN+rVV10": [-30.0, -20.9, -14.7], "rev-vdW-DF2": [-20.9, -13.5, -8.5], "optB88-vdW": [-23.1, -15.2, -10.0], "spread": [9.1, 7.4, 6.2]}}, "log10_share_of_sites_taken_if_it_did_not_react": {"r²SCAN+rVV10": [0.0, 0.0, 0.0], "rev-vdW-DF2": [0.0, 0.0, 0.0], "optB88-vdW": [0.0, 0.0, 0.0], "spread": [0.0, 0.0, 0.0]}}, "reactions": [{"equation": "RuO₄ → RuO₃* + O*, where the product has changes beyond this equation (1 more O parted from the Ru)"}]}}, "run_times": ["annealing of the layer with the learned potential PET-MAD and D3(BJ), 2 runs (160 to 175 atoms): 296 to 1,172 s each on 16 vCPUs (AMD EPYC, Intel Xeon).", "search for the precursor's poses on the layer with the learned potential PET-MAD and D3(BJ), 2 runs (165 to 180 atoms): 571 to 742 s each on 16 vCPUs (AMD EPYC).", "search for the precursor's reaction in the layer with the learned potential PET-MAD and D3(BJ), 2 runs (165 to 180 atoms): 2,809 to 4,439 s each on 16 vCPUs (AMD EPYC).", "r²SCAN+rVV10 relaxation of a molecule in the DFT code, with the learned potential PET-MAD choosing the steps (5 atoms): 27 s on 8 vCPUs (AMD EPYC).", "r²SCAN+rVV10 single point of a molecule in the DFT code, with a search for lower electronic states (5 atoms): 35 s on 8 vCPUs (AMD EPYC).", "r²SCAN+rVV10 relaxation, with the learned potential PET-MAD choosing the steps, 10 runs (160 to 180 atoms): 80 to 1,162 s each on 16 vCPUs (AMD EPYC, Intel Xeon).", "anneals by molecular dynamics, and relaxations with a learned potential, and not DFT, 4 runs (165 to 180 atoms): 126 to 242 s each on one shared H100.", "r²SCAN+rVV10 single point, with a search for lower electronic states, 9 runs (160 to 180 atoms): 1,495 to 5,771 s each on 16 vCPUs (AMD EPYC, Intel Xeon).", "r²SCAN+rVV10 search for a saddle in the DFT code, with the learned potential PET-MAD choosing the steps, 4 runs (165 to 180 atoms): 422 to 8,550 s each on 16 vCPUs (AMD EPYC, Intel Xeon).", "r²SCAN+rVV10 held relaxation, with the learned potential PET-MAD choosing the steps (180 atoms): 394 s on 16 vCPUs (Intel Xeon).", "r²SCAN+rVV10 held relaxation, with the learned potential PET-MAD choosing the steps (180 atoms): 1,342 s on 32 vCPUs (Intel Xeon).", "r²SCAN+rVV10 single point, with a search for lower electronic states, 2 runs (165 to 180 atoms): 902 to 1,981 s each on 32 vCPUs (AMD EPYC, Intel Xeon).", "rev-vdW-DF2 single point, with a search for lower electronic states, 6 runs (160 to 180 atoms): 619 to 3,697 s each on 16 vCPUs (AMD EPYC, Intel Xeon).", "optB88-vdW single point, with a search for lower electronic states, 6 runs (160 to 180 atoms): 886 to 3,987 s each on 16 vCPUs (AMD EPYC, Intel Xeon).", "rev-vdW-DF2 single point of a molecule in the DFT code, with a search for lower electronic states (5 atoms): 14 s on 8 vCPUs (AMD EPYC).", "optB88-vdW single point of a molecule in the DFT code, with a search for lower electronic states (5 atoms): 13 s on 8 vCPUs (AMD EPYC).", "rev-vdW-DF2 single point, with a search for lower electronic states, 3 runs (165 to 180 atoms): 522 to 1,183 s each on 32 vCPUs (AMD EPYC, Intel Xeon).", "optB88-vdW single point, with a search for lower electronic states, 3 runs (165 to 180 atoms): 735 to 1,627 s each on 32 vCPUs (AMD EPYC, Intel Xeon).", "r²SCAN+rVV10 search for a saddle in the DFT code, with the learned potential PET-MAD choosing the steps (165 atoms): 1,817 s on 32 vCPUs (AMD EPYC)."]}